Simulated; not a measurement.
{"formula": "Sc2Ti2CBi2", "space_group": "I4/mmm", "property": "magnetic moments under pressure", "method": {"name": "r²SCAN, from cells of slightly less and more volume with the shape and atoms relaxed, at 0 K", "program": "dft", "known_error": "In our tests of r²SCAN on three strongly magnetic metals, the net moment's fall with pressure was within 12% of the measured one in two of them, but three times too small in YFe₂, and in 29 crystals whose d ln m/d ln V was 1 or more, another meta-GGA found no magnetic order in half, and typically differed by a factor of two in the rest."}, "notes": ["The values leave out spin–orbit coupling."], "caution": "The crystal's structure or ground state is in some doubt; see the notes after the results.", "structure": {"cell": {"a": 4.31, "c": 14.97}, "sites": [["Sc", "4e", 0, 0, 0.1501], ["Ti", "4c", 0, 0.5, 0], ["C", "2a", 0, 0, 0], ["Bi", "4e", 0, 0, 0.3556]], "relaxed_in": "r²SCAN", "starting_structure": "a calculated one from the Alexandria database"}, "values": {"log_moment_slope_with_log_volume": 4.59, "hydrostatic_bulk_modulus_GPa": 75.3}, "ground_state": {"method": "r²SCAN", "program": "dft", "energy_above_hull_meV_per_atom": 88, "magnetic_order": "antiferromagnetic"}, "notes_on_the_results": {"notes": ["With 2% less and more volume (steps of 0.02 in ln V), and the shape and atoms relaxed, in the same magnetic order, the pressure changes by +1.60 and −1.41 GPa, which is a bulk modulus of 75.3 GPa. Each 1% of volume changes a by 0.34% and c by 0.32%.", "The integral of the spin density's size, which is 0.31 μB per atom, changes by −9.38% when squeezed and by +8.97% when stretched, so d ln m/d ln V is 4.59.", "The remaining notes are on the crystal's structure and ground state.", "Only some starts reach its moments, and DFT often gives such a metal moments that the real one lacks, so this one's may not be real."]}, "run_times": {"this_property": ["r²SCAN relaxation in a fixed cell, 6 runs (14 atoms, 320 k-points, spin-polarised): from 21 s (1 step) to 2.2 min (4 steps) on 16 vCPUs, summing to 7.4 min."]}}